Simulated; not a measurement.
{"formula": "Y2Ga3Al3(BO3)8", "space_group": "P1", "property": "refractive index and optical absorption", "method": {"name": "r²SCAN by independent particles, moved to HSE06's gap, without excitons, local fields, phonons or spin–orbit coupling", "program": "dft", "known_error": "In our tests on 54 crystals with direct gaps over 1.2 eV, it missed the refractive index measured below the gap by 3% on average, while Abbe numbers were about a quarter too high, and absorption near the edge was often only half the measured."}, "notes": ["The onsets share the error of HSE06's gap. In our tests on 19 crystals other than halides to which it gave over 6 eV, HSE06 missed the measured gap, mostly an edge of absorption, by 0.65 eV on average, and was usually too narrow.", "Coordinates of k are in the reciprocal axes of the conventional cell.", "The remaining notes are on the crystal's structure and ground state.", "The gap in r²SCAN is typically 20 to 30% too narrow, by our tests."], "structure": {"cell": {"a": 5.924, "b": 5.945, "c": 11.177, "alpha": 98.12, "beta": 97.99, "gamma": 104.19}, "sites": [["Y", "1a", -0.0018, -0.0009, -0.0008], ["Y", "1a", 0.4986, 0.4968, 0.499], ["Ga", "1a", 0.2219, 0.6699, 0.2254], ["Ga", "1a", 0.4483, 0.5519, 0.999], ["Ga", "1a", 0.7234, 0.1708, 0.7224], ["Al", "1a", 0.331, 0.7772, 0.7759], ["Al", "1a", 0.8307, 0.2752, 0.279], ["Al", "1a", 0.945, 0.0551, 0.499], ["B", "1a", 0.0268, 0.5854, 0.5277], ["B", "1a", 0.2493, 0.2497, 0.7476], ["B", "1a", 0.3038, 0.1929, 0.2505], ["B", "1a", 0.4159, 0.9731, 0.4731], ["B", "1a", 0.5288, 0.0815, 0.0286], ["B", "1a", 0.7516, 0.7514, 0.2531], ["B", "1a", 0.8069, 0.6966, 0.749], ["B", "1a", 0.9194, 0.4714, 0.9723], ["O", "1a", 0.0312, 0.1753, 0.6714], ["O", "1a", 0.0337, 0.7864, 0.8125], ["O", "1a", 0.1376, 0.5428, 0.0464], ["O", "1a", 0.1545, 0.3371, 0.255], ["O", "1a", 0.2095, 0.9697, 0.1833], ["O", "1a", 0.236, 0.6398, 0.6095], ["O", "1a", 0.2651, 0.1124, 0.4858], ["O", "1a", 0.3221, 0.473, 0.8188], ["O", "1a", 0.3631, 0.7601, 0.3957], ["O", "1a", 0.3827, 0.2263, 0.0154], ["O", "1a", 0.393, 0.0991, 0.7517], ["O", "1a", 0.4578, 0.8652, 0.9511], ["O", "1a", 0.5315, 0.2806, 0.3132], ["O", "1a", 0.5324, 0.68, 0.1783], ["O", "1a", 0.6401, 0.0506, 0.5421], ["O", "1a", 0.6552, 0.8387, 0.7507], ["O", "1a", 0.7146, 0.4725, 0.6826], ["O", "1a", 0.7365, 0.1366, 0.1113], ["O", "1a", 0.7748, 0.6169, 0.9838], ["O", "1a", 0.8271, 0.9737, 0.3256], ["O", "1a", 0.8654, 0.2605, 0.8935], ["O", "1a", 0.8858, 0.7353, 0.5132], ["O", "1a", 0.8919, 0.5972, 0.2538], ["O", "1a", 0.9523, 0.3633, 0.4546]], "relaxed_in": "r²SCAN", "starting_structure": "a calculated one from the Materials Project"}, "values": {"refractive_index_at_long_wavelengths": 1.74, "electronic_permittivity": 3.03, "refractive_index_at_589_nm": 1.76, "refractive_index_at_589_nm_by_polarisation": {"at 31° from c": 1.71, "at 25° from b": 1.78, "at 43° from a": 1.78}, "birefringence_at_long_wavelengths": 0.074, "birefringence_at_589_nm": 0.076, "abbe_number": 73, "onset_of_direct_absorption_at_1_per_μm_eV": 7.3, "onset_above_band_gap_eV": 0.19, "onset_of_direct_absorption_at_10_per_μm_eV": 7.95, "direct_absorption_at_589_nm_per_μm": 0, "efficiency_of_an_ideal_solar_cell_0.5_μm_thick_by_direct_absorption_percent": 0.0}, "ground_state": {"method": "r²SCAN", "program": "dft", "energy_above_hull_meV_per_atom": 5, "magnetic_order": "none"}, "notes_on_the_results": {"notes": ["Every transition is moved up by 1.26 eV, which makes the least direct gap 7.19 eV, as in HSE06. The band gap in HSE06 is 7.12 eV, and without phonons nothing is absorbed between the two.", "The transition across r²SCAN's least direct gap, at the zone-boundary point k = (0.5, 0, −0.5), is forbidden or nearly so: its Kane energy 2|p|²/m is under 0.01 eV. The first transition at that point whose mean Kane energy is 1 eV or more lies 1.75 eV higher.", "Some polarisation reaches 1 per μm at 7.28 eV, and at 7.58 eV all of them do, a spread of 0.30 eV. The first polarisation lies at 33° from b and the last at 32° from c, 89° apart.", "Up to 14 eV, the mean ε₂, smoothed, has a peak of 3.9 at 10.4 eV."]}, "run_times": {"this_property": ["HSE06 single point with band energies (40 atoms, 18 k-points, bands at 7 k-points): 48 s on 16 vCPUs (AMD EPYC).", "r²SCAN single point with independent-particle optics, 2 runs (40 atoms, 60 k-points): 48 s (1 k-point for the optics, 78 empty bands) and 15 min (109 empty bands) on 16 vCPUs (AMD EPYC).", "Together these used 4.4 vCPU-hours."]}}